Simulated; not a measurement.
{"formula": "NiCl6F2", "space_group": "C2/m", "property": "magnetocrystalline anisotropy and orbital moments", "method": {"name": "r²SCAN with spin–orbit coupling, by second variation with a local stand-in for r²SCAN's exchange–correlation kernel in the spins' response", "program": "dft", "known_error": "On 20 ferromagnetic metals in our tests, given their measured structures and orders, it had the measured easy direction for 15 and the anisotropy constant within a factor of two for 10, but another order can reverse its sign."}, "notes": ["These values belong to the calculated collinear order, which may well not be the real one, and another order would have others.", "The finest k-mesh has 2,080 points, with 107 empty bands and a smearing of 0.1 eV.", "An element's sites are numbered as they come in the structure.", "The remaining notes are on the crystal's structure and ground state.", "r²SCAN+U+rVV10 can choose the wrong magnetic order, or give one to a crystal that really has none."], "caution": "The crystal's structure or ground state is in some doubt; see the notes after the results.", "structure": {"cell": {"a": 16.26, "b": 2.95, "c": 7.691, "beta": 99.28}, "sites": [["Ni", "2a", 0, 0, 0], ["Cl", "4i", 0.1483, 0, 0.4213], ["Cl", "4i", 0.15, 0, 0.6823], ["Cl", "4i", 0.1527, 0, 0.0535], ["F", "4i", 0.4997, 0, 0.1636]], "relaxed_in": "r²SCAN+U+rVV10 (U = 2.4 eV on Ni)", "starting_structure": "a calculated one from the Alexandria database"}, "values": {"anisotropy_constant_MJ_per_m3": null}, "ground_state": {"method": "r²SCAN+U+rVV10", "program": "dft", "energy_above_hull_meV_per_atom": 159, "magnetic_order": "ferromagnetic", "kind_of_order_is_decided_in_this_method": false}, "notes_on_the_results": {"notes": ["None of the figures below is given as a value, since it is an oxide or a halide that comes out as a metal, which is often false and then spoils the anisotropy.", "Spin–orbit coupling is added to the collinear state by second variation. In r²SCAN the spin moments within atomic spheres are Ni 1.43, Cl3 0.09, F 0.04 μB. This calculation leaves out the U, so its moments and gap differ from the ground state's. The net spin moment gives μ₀M = 0.12 T.", "The easiest direction comes out as [−0.01 1 0.01]. Spins along [1 0.42 −0.16] cost 0.084 meV per magnetic atom more, and along [0.11 −0.02 1], the hardest, 0.107. The barrier between the first two is K = 0.074 MJ/m³, to within about 0.077 from the k-points and their smearing.", "Orbital moments within atomic spheres, in second variation, with the spins along [−0.01 1 0.01] and then along [1 0.42 −0.16], and positive where parallel to the atom's spin: Ni 0.058 and 0.053 μB.", "The remaining notes are on the crystal's structure and ground state.", "The crystal's relaxation began in space group P-1 with 9 atoms in the primitive cell, and ended within 0.03 Å of the higher symmetry of space group C2/m.", "Started from a learned potential's guess instead, DFT relaxes the crystal into another form, with space group P-1 and 21.42 Å³ per atom, which is 15 meV per atom lower, and which the energy above the hull doesn't count.", "The magnetic order is undecided, since the lowest states are too close to rank with confidence.", "The crystal comes out as a metal with its U, which suits insulators: a U favours moments, and an order of charges or orbitals that would open a gap can be missed."]}, "run_times": {"this_property": ["r²SCAN single point with force-theorem magnetic anisotropy, 2 runs (9 atoms, 260 k-points, spin-polarised): 85 s and 4.8 min (2,080-point k-mesh for the non-self-consistent bands) on 16 vCPUs (Intel Xeon).", "pymatgen, Ewald sums of magnetic dipoles: 1 s on 4 vCPUs (AMD EPYC).", "Together these used 1.7 vCPU-hours."]}}